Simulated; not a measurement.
{"formula": "BaPd2Sb2", "space_group": "I4/mmm", "property": "surface energy and work function", "of": {"face": "(1 0 1)", "termination": "Sb, with Pd at 0.50 Å beneath it as cut"}, "method": {"name": "r²SCAN+rVV10 on a slab", "program": "dft", "known_error": "In our r²SCAN tests, work functions were 0.2 eV too low on average and up to 0.7 (37 faces of 16 crystals), and five elements' mean surface energies within 21% of measurement; compounds' are untested."}, "notes": ["The surface stress is rough: in our test on one face of a metal, it went from 0.8 to 1.9 N/m with the mesh and the thickness.", "The cut breaks 14.1 Ba–Sb (3.65 Å), 7.1 Ba–Pd (3.63 Å), 7.1 Pd–Sb (2.68 Å) and 3.5 Sb–Sb (2.98 Å) bonds per nm², for the two new faces together.", "The slab is bare and stoichiometric. A learned potential (PET-OMat) chose its cut and starting positions, from which r²SCAN+rVV10 relaxed it, with its middle held. A reconstruction may have been missed, and no other thickness was tried.", "The values leave out spin–orbit coupling."], "caution": "The crystal's structure or ground state is in some doubt; see the notes after the results.", "values": {"surface_energy_J_per_m2": 0.93, "work_function_eV": 4.52, "tensile_surface_stress_averaged_over_directions_N_per_m": 1.1, "outer_atoms_move_out_from_slab_middle_A": {"Sb": 0.06}}, "structure": {"cell": {"a": 4.715, "c": 11.056}, "sites": [["Ba", "2a", 0, 0, 0], ["Pd", "4d", 0, 0.5, 0.25], ["Sb", "4e", 0, 0, 0.3653]], "relaxed_in": "r²SCAN+rVV10", "starting_structure": "a calculated one from the Materials Project", "slab": {"atoms": 20, "thickness_A": 17.3, "surface_cell": {"a": 4.71, "b": 6.46, "gamma": 111.4}}}, "ground_state": {"method": "r²SCAN+rVV10", "program": "dft", "energy_above_hull_meV_per_atom": 12, "magnetic_order": "none"}, "notes_on_the_results": {"notes": ["Another cut of this face gives 0.89 J/m².", "The remaining notes are on the crystal's structure and ground state.", "The crystal lies 12 meV per atom above another structure of this formula, one from the Materials Project in space group P4/nmm."]}, "run_times": {"this_property": ["The learned potential PET-OMat, first guess at the structure, which DFT may not use (5 atoms): 8 s on 4 vCPUs (AMD EPYC).", "The learned potential PET-OMat, screening and relaxations of candidate slabs, 3 runs (at most 112 atoms): from 51 s (1 face) to 2.8 min (12 faces) on 16 vCPUs, summing to 4.6 min.", "r²SCAN+rVV10 relaxation in a fixed cell, 5 runs (cell with vacuum): from 31 s (20 atoms, 64 k-points, 4 steps) to 2.3 min (40 atoms, 24 k-points, 6 steps) on 16 vCPUs, summing to 7.2 min.", "r²SCAN+rVV10 single point, 7 runs: from 43 s (15 atoms, 144 k-points, cell with vacuum) to 3.0 min (40 atoms, 54 k-points, cell with vacuum) on 16 vCPUs (Intel Xeon), summing to 9.9 min.", "r²SCAN+rVV10 single point, 3 runs (5 atoms): from 36 s (12×12×12 k-mesh) to 2.2 min (2,160 k-points) on 4 vCPUs (Intel Xeon), summing to 4.9 min.", "Together these used 6.1 vCPU-hours.", "These runs were for 5 cuts of its faces together."]}}